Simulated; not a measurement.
{"formula": "TiCoP", "space_group": "Pnma", "property": "phonon spectrum", "method": {"name": "harmonic phonons by finite displacements in r²SCAN", "program": "The DFT code for the forces and phonopy 4.13 for the interpolation, with our own scripts for the force constants and sums", "known_error": "In our tests on crystals that r²SCAN makes metals without moments, the entropy at 298 K was typically 2% from the measured one and at worst 13% too low (13 crystals), the highest optical frequency at Γ, without any longitudinal shift, typically 4% and at worst 14% (14), and the zone's boundary wasn't tested."}, "notes": ["The force constants are from frozen waves at 9 distinct wavevectors, on a superlattice that is at least 13 Å across.", "The electrons are smeared by 0.15 eV, which weakens any anomaly that comes from the Fermi surface.", "The sums over the modes are given whether or not the crystal survives to each temperature, and leave out anharmonicity, thermal expansion and the electrons' part.", "The k-points can move a metal's low modes far: in our tests a denser mesh raised one by half in one metal, and made a large imaginary one real in another.", "An instability that the Fermi surface causes between the calculated wavevectors could be missed, as could a weak one to a uniform strain.", "The Debye temperature is that of a Debye spectrum with the same mean frequency, and can lie far from the usual one, which rests on the sound waves.", "The dispersion's lines are in the reciprocal axes of the conventional cell, and run from Γ up to the wave that doubles the primitive cell. A point with * is interpolated, which is least sure for the lowest branches, and can make a real mode imaginary.", "Wavevectors q are in the reciprocal axes of the conventional cell."], "caution": "Some of these results are doubtful; see the notes after them.", "structure": {"cell": {"a": 6, "b": 3.533, "c": 6.788}, "sites": [["Ti", "4c", 0.0234, 0.25, 0.179], ["Co", "4c", 0.1388, 0.25, 0.5626], ["P", "4c", 0.2678, 0.25, 0.8794]], "relaxed_in": "r²SCAN", "starting_structure": "a calculated one from the Materials Project"}, "values": {"has_imaginary_modes": false, "highest_frequency_cm-1": 449, "optical_frequencies_at_gamma_cm-1": [156, 185, 191, 196, 201, 224, 224, 226, 236, 236, 237, 252, 254, 256, 256, 257, 269, 271, 273, 300, 302, 376, 383, 391, 393, 397, 408, 409, 416, 423, 425, 425, 436], "frequencies_at_zone_boundary_cm-1": {"q = (0, 0, 1/2)": [109, 109, 115, 115, 178, 178, 208, 208, 213, 213, 232, 232, 235, 235, 250, 250, 252, 252, 260, 260, 276, 276, 307, 307, 382, 382, 397, 397, 401, 401, 407, 407, 424, 424, 432, 432], "q = (1/2, 0, 0)": [123, 123, 126, 126, 182, 182, 200, 200, 207, 207, 220, 220, 228, 228, 252, 252, 260, 260, 264, 264, 279, 279, 299, 299, 380, 380, 401, 401, 403, 403, 414, 414, 420, 420, 422, 422], "q = (1/2, 0, 1/2)": [139, 139, 144, 144, 167, 167, 187, 187, 219, 219, 240, 240, 242, 242, 243, 243, 260, 260, 263, 263, 273, 273, 287, 287, 387, 387, 395, 395, 407, 407, 416, 416, 419, 419, 419, 419], "q = (0, 1/2, 1/2)": [168, 168, 199, 199, 199, 199, 211, 211, 217, 217, 223, 223, 240, 240, 241, 241, 250, 250, 270, 270, 279, 279, 291, 291, 378, 378, 381, 381, 400, 400, 422, 422, 433, 433, 447, 447], "q = (0, 1/2, 0)": [171, 171, 188, 188, 196, 196, 200, 200, 218, 218, 222, 222, 243, 243, 257, 257, 262, 262, 266, 266, 278, 278, 282, 282, 377, 377, 380, 380, 402, 402, 426, 426, 427, 427, 449, 449], "q = (1/2, 1/2, 1/2)": [180, 180, 180, 180, 204, 204, 204, 204, 218, 218, 218, 218, 249, 249, 249, 249, 265, 265, 265, 265, 275, 275, 275, 275, 377, 377, 377, 377, 417, 417, 417, 417, 440, 440, 440, 440], "q = (1/2, 1/2, 0)": [182, 182, 182, 182, 204, 204, 204, 204, 222, 222, 222, 222, 236, 236, 236, 236, 257, 257, 257, 257, 287, 287, 287, 287, 380, 380, 380, 380, 415, 415, 415, 415, 438, 438, 438, 438]}, "dispersion_cm-1": {"(ζ, 0, 0)": {"ζ = 0": [0, 0, 0, 156, 185, 191, 197, 201, 224, 224, 226, 236, 236, 237, 253, 254, 256, 256, 257, 269, 271, 273, 300, 302, 376, 383, 391, 393, 397, 408, 409, 416, 423, 425, 425, 436], "ζ = 1/4*": [67, 68, 105, 152, 169, 185, 200, 207, 209, 219, 223, 224, 241, 243, 246, 252, 253, 260, 260, 271, 272, 286, 288, 303, 380, 382, 393, 395, 403, 406, 411, 414, 417, 420, 429, 431], "ζ = 1/2": [123, 123, 126, 126, 182, 182, 200, 200, 207, 207, 220, 220, 228, 228, 252, 252, 260, 260, 264, 264, 279, 279, 299, 299, 380, 380, 401, 401, 403, 403, 414, 414, 420, 420, 422, 422]}, "(0, ζ, 0)": {"ζ = 0": [0, 0, 0, 156, 185, 191, 197, 201, 224, 224, 226, 236, 236, 237, 253, 254, 256, 256, 257, 269, 271, 273, 300, 302, 376, 383, 391, 393, 397, 408, 409, 416, 423, 425, 425, 436], "ζ = 1/4*": [105, 115, 167, 188, 196, 198, 202, 202, 206, 211, 225, 226, 237, 237, 248, 259, 259, 259, 263, 271, 272, 279, 284, 284, 378, 387, 394, 396, 396, 401, 415, 421, 428, 429, 432, 436], "ζ = 1/2": [171, 171, 188, 188, 196, 196, 200, 200, 218, 218, 222, 222, 243, 243, 257, 257, 262, 262, 266, 266, 278, 278, 282, 282, 377, 377, 380, 380, 402, 402, 426, 426, 427, 427, 449, 449]}, "(0, 0, ζ)": {"ζ = 0": [0, 0, 0, 156, 185, 191, 197, 201, 224, 224, 226, 236, 236, 237, 253, 254, 256, 256, 257, 269, 271, 273, 300, 302, 376, 383, 391, 393, 397, 408, 409, 416, 423, 425, 425, 436], "ζ = 1/4*": [57, 59, 98, 145, 162, 199, 200, 204, 221, 223, 233, 234, 236, 239, 242, 248, 254, 255, 256, 266, 275, 275, 303, 306, 378, 385, 392, 397, 398, 405, 406, 413, 424, 425, 426, 435], "ζ = 1/2": [109, 109, 115, 115, 178, 178, 208, 208, 213, 213, 232, 232, 235, 235, 250, 250, 252, 252, 260, 260, 276, 276, 307, 307, 382, 382, 397, 397, 401, 401, 407, 407, 424, 424, 432, 432]}}, "density_of_states": {"bin_width_cm-1": 25, "percent_of_modes": [0, 0, 0, 1, 1, 2, 4, 9, 11, 14, 14, 9, 0, 0, 0, 12, 12, 9]}, "mean_frequency_cm-1": 287, "mean_frequency_by_element_cm-1": {"Ti": 260, "Co": 236, "P": 365}, "debye_temperature_of_the_mean_frequency_K": 550, "widest_gap_cm-1": 68, "branch_groups": [{"branches": 24, "range_cm-1": [0, 308], "kinetic_energy_percent": {"Co": 46, "Ti": 43, "P": 11}}, {"branches": 12, "range_cm-1": [376, 449], "kinetic_energy_percent": {"P": 79, "Ti": 13}}], "zero_point_energy_meV_per_atom": 53.3, "vibrational_free_energy_meV_per_atom": {"50 K": 53, "100 K": 52, "200 K": 44, "298 K": 27, "600 K": -64, "1000 K": -242}, "vibrational_entropy_J_per_K_mol_atoms": {"50 K": 0.4, "100 K": 3.5, "200 K": 12.6, "298 K": 20.4, "600 K": 36.3, "1000 K": 48.7}, "isochoric_heat_capacity_J_per_K_mol_atoms": {"50 K": 1.6, "100 K": 8.3, "200 K": 17.6, "298 K": 21.1, "600 K": 23.9, "1000 K": 24.6}, "isochoric_specific_heat_at_298_K_J_per_g_K": 0.459, "mean_on_site_force_constant_N_per_m": {"Ti": 205, "Co": 209, "P": 258}, "rms_displacement_along_one_axis_at_298_K_Å": {"Ti": 0.057, "Co": 0.057, "P": 0.056}, "rms_displacement_along_one_axis_at_0_K_Å": {"Ti": 0.038, "Co": 0.036, "P": 0.041}, "rms_displacement_by_axis_at_298_K_Å": {"Ti": {"a": 0.056, "b": 0.061, "c": 0.055}, "Co": {"a": 0.056, "b": 0.056, "c": 0.057}, "P": {"a": 0.056, "b": 0.054, "c": 0.059}}}, "ground_state": {"method": "r²SCAN", "program": "dft", "energy_above_hull_meV_per_atom": 0, "magnetic_order": "none"}, "notes_on_the_results": {"notes": ["The zone's boundary is listed only where a wave doubles the cell. The softest mode there has 51% of its kinetic energy on Co, 29% on Ti and 20% on P, and moves the atoms mostly along b. Co moves furthest.", "It's calculated as a metal, without LO–TO splitting, so if the real crystal has a gap, the top of each band of modes may be too low."]}, "run_times": {"this_property": ["r²SCAN single point, 69 runs: from 15 s (12 atoms, 720 k-points) to 6.5 min (48 atoms, 180 k-points) on 16 vCPUs, summing to 2.5 h.", "phonopy, phonon spectrum and thermal properties from given force constants (12 atoms): 1 s on 4 vCPUs (AMD EPYC).", "phonopy, phonon density of states from given force constants (12 atoms): 2 s on 4 vCPUs (AMD EPYC).", "phonopy, phonon dispersion from given force constants (12 atoms): 1 s on 4 vCPUs (AMD EPYC).", "Together these used 41 vCPU-hours."]}}